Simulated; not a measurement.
{"formula": "RbNaCd2Br6", "space_group": "R3", "property": "effective masses", "method": {"name": "r²SCAN+rVV10 without spin–orbit coupling or phonons, as the bare bands' conductivity masses, averaged over each edge's carriers at 300 K", "program": "The DFT code and BoltzTraP2 26.3.1", "known_error": "In our tests against HSE06 with spin–orbit coupling, r²SCAN's mean masses were 8% off for the electrons of 12 semiconductors and 13% off for the holes of nine, which were mostly too light."}, "notes": ["A carrier's mass is the harmonic mean over directions.", "The distance to the next band is the least at one k-point, among the states within 0.1 eV of the edge.", "Coordinates of k are in the reciprocal axes of the conventional cell.", "The remaining notes are on the crystal's structure and ground state.", "The gap of a halide in r²SCAN+rVV10 is typically 25 to 35% too narrow, by our tests."], "values": {"electron_mass_mₑ": 0.34, "electron_masses_by_direction_mₑ": {"in the ab plane": 0.37, "along c": 0.29}, "electron_density_of_states_mass_mₑ": 0.33, "effective_density_of_conduction_states_at_300_K_per_cm3": 4.8e+18, "conduction_bottom_at": "Γ", "distance_to_the_next_conduction_band_eV": 3.1, "hole_mass_mₑ": 1.6, "hole_masses_by_direction_mₑ": {"in the ab plane": 2.7, "along c": 0.9}, "hole_density_of_states_mass_mₑ": 5.6, "effective_density_of_valence_states_at_300_K_per_cm3": 3.3e+20, "valence_top_at": "near k = (0, 0.03, 0.3)", "distance_to_the_next_valence_band_eV": 0.0}, "structure": {"cell": {"a": 7.516, "c": 18.763}, "sites": [["Rb", "3a", 0, 0, 0], ["Na", "3a", 0, 0, 0.4616], ["Cd", "3a", 0, 0, 0.2543], ["Cd", "3a", 0, 0, 0.7634], ["Br", "9b", 0.0034, 0.3857, 0.5132], ["Br", "9b", 0.0085, 0.5717, 0.0154]], "relaxed_in": "r²SCAN+rVV10", "starting_structure": "a calculated one from the Alexandria database"}, "ground_state": {"method": "r²SCAN+rVV10", "program": "dft", "energy_above_hull_meV_per_atom": 61, "magnetic_order": "none"}, "run_times": {"this_property": ["r²SCAN+rVV10 single point with band energies, 2 runs (10 atoms, 3×3×3 k-mesh): 12 s (bands at 1 k-point) and 36 s (bands at 40 k-points) on 4 vCPUs (Intel Xeon).", "r²SCAN+rVV10 single point with band energies, 5 runs (10 atoms, 3×3×3 k-mesh): from 11 s (bands at 117 k-points) to 27 s (bands at 320 k-points) on 16 vCPUs, summing to 94 s.", "BoltzTraP2, band interpolation and Boltzmann transport (10 atoms, 6 bands, 665 irreducible k-points): 23 s on 4 vCPUs (Intel Xeon).", "Together these used 30 vCPU-minutes."]}}